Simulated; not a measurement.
{"formula": "Ti6GaC", "space_group": "R-3", "property": "Bader charges", "method": {"name": "r²SCAN, with Bader's analysis of the density", "program": "our DFT code", "known_error": "In our tests on over 100 crystals, our DFT code's and VASP's mean charges of an element differed by 0.01 e in the median, and by about 0.3 e at most, in perchlorates, where our DFT code's match a calculation with all the electrons."}, "notes": ["A Bader charge is not an oxidation state: in a salt it's usually smaller, and in an alloy it also counts how the atoms share the space.", "Our own script averages the atoms' charges, and gives any maximum of the density on a bond between two like atoms of a non-metal or metalloid to those atoms.", "Electrons between the atoms, as in an electride, count as an atom's unless the density has a maximum there."], "caution": "The crystal's structure or ground state is in some doubt; see the notes after the results.", "structure": {"cell": {"a": 7.806, "c": 7.064}, "sites": [["Ti", "18f", 0.0755, 0.2484, 0.6644], ["Ga", "3a", 0, 0, 0], ["C", "3b", 0, 0, 0.5]], "relaxed_in": "r²SCAN", "starting_structure": "a calculated one from the Alexandria database"}, "values": {"mean_charges_e": {"Ti": 0.67, "Ga": -1.6, "C": -2.39}, "mean_basin_volumes_Å3": {"Ti": 14.4, "Ga": 23.7, "C": 14.1}}, "ground_state": {"method": "r²SCAN", "program": "our DFT code", "energy_above_hull_meV_per_atom": 94, "magnetic_order": "ferromagnetic", "kind_of_order_is_decided_in_this_method": false}, "notes_on_the_results": {"notes": ["The remaining notes are on the crystal's structure and ground state.", "The magnetic order is undecided, since the lowest states are too close to rank with confidence. DFT often gives a metal weak moments that the real one lacks, so this one's may not be real."]}, "run_times": {"this_property": ["Our DFT code, r²SCAN single point with Bader charges (8 atoms, 800 k-points, spin-polarised): 27 s on 16 vCPUs (AMD EPYC)."]}}